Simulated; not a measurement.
{"formula": "TaCoSn", "space_group": "F-43m", "property": "Seebeck coefficient against doping and temperature", "of": {"carriers": "holes"}, "method": {"name": "Boltzmann equation at a constant relaxation time, on r²SCAN's bands with spin–orbit coupling", "program": "The DFT code and BoltzTraP2 26.3.1"}, "notes": ["In an intermetallic compound of a transition metal, HSE06 can make the gap far too wide.", "Each mass is that of one parabolic band with as many holes and the same conductivity or Seebeck coefficient. Those are of the holes alone, and count the undoped crystal's own among them.", "While one sign of carrier conducts, the coefficient depends on how the relaxation time changes with energy, and not on its length. The second set of values has scattering in proportion to the density of states, which in doped crystals missed measurements by more, nearly always falling short, and sometimes had the wrong sign.", "Doping only moves the Fermi level in the static crystal's bands, which is crude at 10²¹ per cm³. Phonon drag and polarons are left out, and whether the crystal can be so doped or so heated isn't calculated.", "The remaining notes are on the crystal's structure and ground state.", "In an intermetallic compound, boride, carbide or silicide of a transition metal, the gap in r²SCAN can be too wide as well as too narrow."], "caution": "Some of these results are doubtful; see the notes after them.", "values": {"net_doping_per_cm3": [1e+18, 1e+19, 1e+20, 1e+21], "seebeck_coefficient_microvolt_per_K": {"300 K": [724, 526, 329, 153], "600 K": [826, 628, 430, 240], "900 K": [544, 675, 483, 288]}, "seebeck_coefficient_with_scattering_by_density_of_states_microvolt_per_K": {"300 K": [670, 471, 276, 101], "600 K": [757, 559, 361, 172], "900 K": [3, 591, 415, 222]}, "conductivity_over_relaxation_time_1e18_per_ohm_m_s": {"300 K": [0.02, 0.2, 2.0, 20], "600 K": [0.02, 0.2, 2.0, 19], "900 K": [0.026, 0.18, 1.8, 17]}, "undoped_seebeck_coefficient_microvolt_per_K": {"600 K": -44, "900 K": -41}, "undoped_seebeck_coefficient_with_scattering_by_density_of_states_microvolt_per_K": {"600 K": -699, "900 K": -503}, "undoped_conductivity_over_relaxation_time_1e18_per_ohm_m_s": {"600 K": 0.00023, "900 K": 0.02}, "undoped_carriers_of_each_sign_per_cm3": {"600 K": 5400000000000000.0, "900 K": 5.1e+17}, "fermi_level_below_the_valence_band_top_eV": {"300 K": [-0.15, -0.09, -0.03, 0.05], "600 K": [-0.36, -0.24, -0.12, 0.01], "900 K": [-0.58, -0.42, -0.24, -0.05]}, "conductivity_mass_in_electron_masses": {"300 K": [1.4, 1.4, 1.4, 1.4], "600 K": [1.4, 1.4, 1.4, 1.5], "900 K": [1.6, 1.6, 1.6, 1.6]}, "seebeck_mass_in_electron_masses": {"300 K": [6.0, 6.0, 6.0, 6.3], "600 K": [6.6, 6.6, 6.6, 6.7], "900 K": [6.6, 6.6, 6.6, 6.6]}, "highest_power_factor_over_relaxation_time_1e10_W_per_m_K2_s": {"300 K": 48, "600 K": 110, "900 K": 140}, "doping_at_that_power_factor_per_cm3": {"300 K": 1e+21, "600 K": 1e+21, "900 K": 1e+21}, "seebeck_coefficient_at_that_power_factor_microvolt_per_K": {"300 K": 153, "600 K": 240, "900 K": 288}, "gap_of_these_bands_eV": 1.19}, "structure": {"cell": {"a": 5.919}, "sites": [["Ta", "4a", 0, 0, 0], ["Co", "4c", 0.25, 0.25, 0.25], ["Sn", "4b", 0.5, 0.5, 0.5]], "relaxed_in": "r²SCAN", "starting_structure": "a calculated one from the Materials Cloud three-dimensional crystals database, as copied in the data set Massive Atomic Diversity"}, "ground_state": {"method": "r²SCAN", "program": "dft", "energy_above_hull_meV_per_atom": 0, "magnetic_order": "none"}, "notes_on_the_results": {"notes": ["The undoped crystal's own electrons and holes change the coefficient by 10 μV/K or more up to 10¹⁸ per cm³ at 900 K, and the second set's often at heavier doping and lower temperature too. Those values hang on the gap, and on giving electrons and holes the same relaxation time. HSE06 gives these bands a gap of 1.44 eV.", "The bands have a gap of 1.19 eV, against a gap of 1.21 eV without spin–orbit coupling.", "Within 0.3 eV of their top, the valence bands have maxima at L (4 valleys, shared by 2 bands), at W (6 valleys, with one spin, 0.08 eV lower), at W (6 valleys, with one spin, 0.11 eV lower), at Γ (one valley, 0.14 eV lower) and further off at other points. Valleys with a barrier of under 15 meV between them count as one. Where the coupling parts the spins, a valley that is named for a point may lie beside it. Where two bands cross, the interpolation can make the crossing look like a valley.", "The sums count the calculated bands' states within 1.2 eV of the band edges, with BoltzTraP2's limit on the Fermi function's argument (fd._FD_XMAX) set to 60. For the second set, our script finds the mean squared velocity at each energy in bins of 0.005 meV, on up to eight randomly shifted k-meshes.", "BoltzTraP2 interpolated the bands from 140 k-points that symmetry leaves distinct, and misses further points near the edges by about 1 meV. As a check, the sums were repeated with those further points in the interpolation, with other random shifts. That changes the given tables of Seebeck coefficients and conductivities by 2% or less, with a coefficient's size taken as at least 86 μV/K and at most 500.", "The undoped values hang on the gap, and the coefficient above all on the assumption that electrons and holes have the same relaxation time. At 600 K they hold only for a perfect crystal, since a real one's defects can outnumber so few carriers. At 300 K so few carriers cross the gap that they aren't given.", "The highest power factor is sought among the dopings of 10¹⁷ to 10²¹ per cm³ that give the coefficient the carriers' own sign, and leave the Fermi level within 0.5 eV of the gap. At 300, 600 and 900 K it is still rising at one of those limits."], "on_the_method": {"known_error": "In our only tests with gaps over 1 eV in r²SCAN, on three oxides and TiCoSb, whose gaps reach 2.2 eV, it fell short of all 14 measured coefficients, typically by a third."}}, "run_times": {"this_property": ["r²SCAN+SOC single point with band energies, 3 runs (3 atoms, 6×6×6 k-mesh): from 9 s (bands at 19 k-points) to 20 s (bands at 126 k-points) on 4 vCPUs (AMD EPYC), summing to 41 s.", "BoltzTraP2, band interpolation and Boltzmann transport, 2 runs (3 atoms, 12 bands): 34 s (140 irreducible k-points) and 38 s (180 irreducible k-points) on 4 vCPUs (AMD EPYC).", "BoltzTraP2, band interpolation and search for valleys (3 atoms, 12 bands, 140 irreducible k-points): 8 s on 4 vCPUs (AMD EPYC).", "Together these used 8.1 vCPU-minutes."]}}